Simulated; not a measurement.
{"formula": "NbNiGe", "space_group": "Pnma", "property": "surface energy and work function", "of": {"face": "(1 0 0)", "termination": "Nb, with Ni at 0.90 Å beneath it as cut"}, "method": {"name": "r²SCAN on a slab", "program": "dft", "known_error": "In our r²SCAN tests, work functions were 0.2 eV too low on average and up to 0.7 (37 faces of 16 crystals), and five elements' mean surface energies within 21% of measurement; compounds' are untested."}, "notes": ["The slab has no spin, so any moment that Ni would take up at the face is left out.", "The surface stress is rough: in our test on one face of a metal, it went from 0.8 to 1.9 N/m with the mesh and the thickness.", "The cut breaks 22.3 Nb–Ni (2.84 to 2.87 Å), 14.8 Nb–Ge (2.70 Å), 14.8 Nb–Nb (3.16 to 3.32 Å) and 7.4 Ni–Ge (2.39 Å) bonds per nm², for the two new faces together.", "The slab is bare and stoichiometric. A learned potential (PET-OMat) chose its cut and starting positions, from which r²SCAN relaxed it. A reconstruction may have been missed, and no other thickness was tried."], "structure": {"cell": {"a": 6.295, "b": 3.756, "c": 7.173}, "sites": [["Nb", "4c", 0.0168, 0.25, 0.1768], ["Ni", "4c", 0.1592, 0.25, 0.5704], ["Ge", "4c", 0.2826, 0.25, 0.8847]], "relaxed_in": "r²SCAN", "starting_structure": "a calculated one from the Materials Project", "slab": {"atoms": 24, "thickness_A": 12.6, "surface_cell": {"a": 3.76, "b": 7.17, "gamma": 90.0}}}, "values": {"surface_energy_J_per_m2": 2.59, "work_function_eV": 3.44, "tensile_surface_stress_averaged_over_directions_N_per_m": -2.3, "outer_atoms_move_out_from_slab_middle_A": {"Nb": -0.41}}, "ground_state": {"method": "r²SCAN", "program": "dft", "energy_above_hull_meV_per_atom": 0, "magnetic_order": "none"}, "notes_on_the_results": {"notes": ["Another cut of this face gives 2.44 J/m², as the mean of its two sides.", "Another cut of this face gives 2.5 J/m², as the mean of its two sides."]}, "run_times": {"this_property": ["The learned potential PET-OMat, first guess at the structure, which DFT may not use (12 atoms): 9 s on 4 vCPUs (Intel Xeon).", "The learned potential PET-OMat, screening and relaxations of candidate slabs, 3 runs (at most 112 atoms): from 47 s (1 face) to 2.8 min (14 faces) on 16 vCPUs (AMD EPYC), summing to 4.7 min.", "r²SCAN relaxation in a fixed cell, 6 runs (cell with vacuum): from 22 s (24 atoms, 60 k-points, 6 steps) to 1.9 min (60 atoms, 24 k-points, 5 steps) on 16 vCPUs (AMD EPYC), summing to 5.9 min.", "r²SCAN single point, 10 runs: from 21 s (12 atoms, 1,350 k-points) to 1.9 min (48 atoms, 60 k-points, cell with vacuum) on 16 vCPUs (AMD EPYC), summing to 7.9 min.", "Together these used 4.9 vCPU-hours.", "These runs were for 6 cuts of its faces together."]}}